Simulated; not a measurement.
{"formula": "ThRu2", "space_group": "Fd-3m", "property": "surface energy and work function", "of": {"face": "(1 1 0)", "termination": "half a plane of Ru, with ThRu at 1.35 Å beneath it as cut"}, "method": {"name": "r²SCAN on a slab", "program": "dft"}, "notes": ["The cut leaves half of one plane on each side, and a face that ends in a whole plane can have very different values.", "The cut breaks 33.8 Th–Ru (3.16 to 3.19 Å), 14.5 Ru–Ru (2.69 to 2.71 Å) and 4.8 Th–Th (3.30 Å) bonds per nm², for the two new faces together.", "The slab is bare and stoichiometric. A learned potential (PET-OMat) chose its cut and starting positions, from which r²SCAN relaxed it.", "The values leave out spin–orbit coupling.", "The remaining notes are on the crystal's structure and ground state.", "The magnetic orders were compared without spin–orbit coupling, which is strong on Ru, and can change which is lowest."], "caution": "Some of these results are doubtful; see the notes after them.", "structure": {"origin_choice": 2, "cell": {"a": 7.638}, "sites": [["Th", "8a", 0.125, 0.125, 0.125], ["Ru", "16d", 0.5, 0.5, 0.5]], "relaxed_in": "r²SCAN", "starting_structure": "a measured one from the Crystallography Open Database", "slab": {"atoms": 48, "thickness_A": 10.8, "surface_cell": {"a": 9.41, "b": 9.32, "gamma": 109.3}}}, "values": {"surface_energy_J_per_m2": null, "work_function_eV": null}, "ground_state": {"method": "r²SCAN", "program": "dft", "energy_above_hull_meV_per_atom": 59, "magnetic_order": "ferrimagnetic", "kind_of_order_is_decided_in_this_method": false}, "notes_on_the_results": {"notes": ["The slab, or the cell that it's set against, may not have kept the crystal's state of spins and orbitals. So its figures are unreliable, and none is given as a value.", "The remaining notes are on the crystal's structure and ground state.", "The magnetic order is undecided, since the lowest states are too close to rank with confidence. DFT often gives a metal weak moments that the real one lacks, so this one's may not be real.", "In its magnetic order, a distortion strains the crystal by up to 0.8%, which is averaged out in the structure that is given."], "on_the_method": {"known_error": "None applies, since it gives no value."}}, "run_times": {"this_property": ["The learned potential PET-OMat, first guess at the structure, which DFT may not use (12 atoms): 7 s on 4 vCPUs (Intel Xeon).", "The learned potential PET-OMat, screening and relaxations of candidate slabs, 3 runs (at most 96 atoms): from 77 s (1 face) to 6.8 min (7 faces) on 16 vCPUs (AMD EPYC), summing to 9.8 min.", "r²SCAN relaxation in a fixed cell, 6 runs (spin-polarised, cell with vacuum): from 4.1 min (24 atoms, 49 k-points, 5 steps) to 85 min (48 atoms, 28 k-points, 22 steps) on 16 vCPUs, summing to 2.4 h.", "r²SCAN relaxation in a fixed cell, 4 runs (spin-polarised, cell with vacuum): from 22 s (36 atoms, 28 k-points, 8 steps) to 1.7 min (72 atoms, 16 k-points, 23 steps) on one H100 GPU, summing to 3.9 min.", "r²SCAN single point, 7 runs: from 2.1 min (12 atoms, 968 k-points, spin-polarised) to 11 min (48 atoms, 66 k-points, spin-polarised, cell with vacuum) on 16 vCPUs, summing to 40 min.", "r²SCAN single point, 4 runs (spin-polarised): from 10 s (12 atoms, 935 k-points) to 23 s (48 atoms, 66 k-points, cell with vacuum) on one H100 GPU, summing to 69 s.", "r²SCAN single point, 2 runs: 5.0 min (24 atoms, 510 k-points) and 11 min (12 atoms, 900 k-points, spin-polarised) on 4 vCPUs.", "Together these used 52 vCPU-hours and 5.1 min of an H100.", "These runs were for 7 cuts of its faces together."]}}